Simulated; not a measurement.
{"formula": "Lu2CTe", "space_group": "P6_3/mmc", "property": "electric field gradients and quadrupole couplings", "method": {"name": "r²SCAN", "program": "dft", "known_error": "In our tests on 74 crystals, 83 quadrupole couplings of various elements lay typically 10% from the measured ones, and within 25% four times in five, though small ones can be far off."}, "notes": ["The gradients are for atoms at rest. Vzz is the tensor's principal value of largest size. A coupling is the size of eQVzz/h, for the isotope's tabulated quadrupole moment Q (Stone, IAEA, INDC(NDS)-0833, 2021).", "Spin–orbit coupling is left out, which can move the gradients at and beside Lu and Te. In our tests it moved some heavy elements' by next to nothing, and Bi's in Bi₂Se₃ by over half."], "caution": "Some of these results are doubtful; see the notes after them.", "structure": {"cell": {"a": 3.74, "c": 13.586}, "sites": [["Lu", "4f", "1/3", "2/3", 0.5922], ["C", "2a", 0, 0, 0], ["Te", "2c", "1/3", "2/3", 0.25]], "relaxed_in": "r²SCAN", "starting_structure": "a calculated one from the Open Quantum Materials Database"}, "values": {"sites": {"Lu": {"Vzz_1e21_V_per_m2": 5.14, "asymmetry": 0.0, "Vzz_axis": "along c", "isotope": "175Lu", "quadrupole_coupling_size_MHz": 434, "highest_NQR_line_MHz": 92.9}, "C": {"Vzz_1e21_V_per_m2": 0.21, "asymmetry": 0.0}, "Te": {"Vzz_1e21_V_per_m2": 11.3, "asymmetry": 0.0}}}, "ground_state": {"method": "r²SCAN", "program": "dft", "energy_above_hull_meV_per_atom": 0, "magnetic_order": "none"}, "notes_on_the_results": {"notes": ["At C and Te, a coarser mesh of k-points may change the gradient by up to a quarter, or by 0.04 × 10²¹ V/m² where it is small."]}, "run_times": {"this_property": ["r²SCAN single point with electric field gradients (8 atoms, 2,904 k-points): 30 s on 16 vCPUs (Intel Xeon).", "r²SCAN single point with electric field gradients (8 atoms, 1,445 k-points): 39 s on 4 vCPUs (Intel Xeon).", "Together these used 11 vCPU-minutes."]}}